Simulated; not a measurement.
{"formula": "YPtSn", "space_group": "P-62m", "property": "orbital make-up of the electronic states", "method": {"name": "r²SCAN, with Löwdin's projections of the states", "program": "our DFT code", "known_error": "In our tests on 61 crystals, our DFT code and VASP agreed within 0.05 eV on a centre and 1 point on a share nine times in ten, but another choice of orbitals often changes a share by 10 to 60% of itself, and typically moves a centre by 0.1 eV, or by 0.3 for an early metal's d and 0.7 for a metal's p."}, "notes": ["Our DFT code projects the states on free atoms' orbitals, made orthogonal by Löwdin's method, and our own script averages over energy, so counts and shares are approximate.", "A shell's centre is the mean energy of the middle 80% of its filled states, over all its element's atoms, and its marks are the means around their 10% and 90% points. Its count includes its share of the bonds, so a formally empty shell has one too.", "Energies are from the Fermi level, and states are counted down to −12 eV, or −17 for Y 4d, Sn 5s and Sn 5p. A shell may have gaps between its marks, so its centre is a mean and needn't be a level. Weight in a distant band can pull a mark far out, and the centre too.", "Densities of states are of both spins, and are converged to about 5%, except beside narrow peaks and in dips. Those at the Fermi level are averaged over about 0.1 eV, so beside a steep edge they take in its tail.", "The rest of the states lies in shells that aren't named, such as most elements' outer s, or in no orbital, as between the atoms. Most metals' empty p shells aren't projected on, so their neighbours' counts and shares take in part of that weight.", "The d shell of Y is wide enough to take in part of the neighbours' states, so its weight in the filled states and at the Fermi level can be too high.", "These states are calculated without spin–orbit coupling, which would split Pt 5d and Sn 5p."], "structure": {"cell": {"a": 7.482, "c": 4.018}, "sites": [["Y", "3f", 0.4054, 0, 0], ["Pt", "1a", 0, 0, 0], ["Pt", "2d", "1/3", "2/3", 0.5], ["Sn", "3g", 0.7414, 0, 0.5]], "relaxed_in": "r²SCAN", "starting_structure": "a calculated one from the Open Quantum Materials Database"}, "values": {"filled_shells": {"Y 4d": {"electrons_per_atom": 2.1, "centre_eV": -2.82, "lower_mark_eV": -6.7, "upper_mark_eV": -0.5}, "Pt 5d": {"electrons_per_atom": 9.0, "centre_eV": -3.74, "lower_mark_eV": -4.9, "upper_mark_eV": -2.4}, "Sn 5s": {"electrons_per_atom": 1.3, "centre_eV": -8.08, "lower_mark_eV": -10.0, "upper_mark_eV": -3.1}, "Sn 5p": {"electrons_per_atom": 2.9, "centre_eV": -3.27, "lower_mark_eV": -6.2, "upper_mark_eV": -0.7}}, "states_at_the_fermi_level_per_eV_per_atom": 0.3, "mean_states_per_eV_per_atom_in_ranges_from_the_fermi_level": {"−1.5 to 0 eV": 0.47, "−0.3 to 0 eV": 0.3, "0 to 0.3 eV": 0.29, "0 to 1.5 eV": 0.44}, "shares_at_the_fermi_level_percent": {"Y 4d": 41, "Sn 5p": 19, "Pt 5d": 16, "Sn 5s": 3, "the rest": 21}, "states_at_the_fermi_level_per_eV_per_atom_of_its_element": {"Y 4d": 0.37, "Pt 5d": 0.14, "Sn 5s": 0.026, "Sn 5p": 0.17}}, "ground_state": {"method": "r²SCAN", "program": "our DFT code", "energy_above_hull_meV_per_atom": 0, "magnetic_order": "none"}, "notes_on_the_results": {"notes": ["Within 1.5 eV of the Fermi level the density of states, per eV and atom and averaged over about 0.1 eV, is highest (0.70) at −0.75 eV. It stays above half of that from −2.23 to −0.33 eV. Within 1.5 eV of the Fermi level it is lowest (0.26) at +0.45 eV."]}, "run_times": {"this_property": ["Our DFT code, r²SCAN single point with density of states (9 atoms, 324 k-points, 1,600-point k-mesh for the density of states): 16 s on 16 vCPUs (AMD EPYC)."]}}